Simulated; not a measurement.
{"property": "core-level binding energies and their shifts (XPS)", "surface": "bare Ru(0001)", "species": "MoOCl4 (tetrachlorooxomolybdenum), after a reaction on the surface. It is split into ClMoO (bonded to the surface's Ru) and 3 × Cl (bonded to the surface's Ru). Within the adsorbate 3 Mo–Cl bonds opened.", "structure_from": "r²SCAN+rVV10 in our DFT code relaxed it, after a search with a learned potential. That search was for the whole adsorbate and met this product on the way, so other products may lie lower, and the barrier to it wasn't calculated. In that functional it lies at -6.54 eV from the clean slab and the free adsorbate.", "series": ["Core levels of the products of the adsorption of compounds of Mo on bare Ru(0001), changing the ligands", "Core levels of the products of the adsorption of MoOCl4 on the close-packed faces of bare metals, changing the metal", "Core levels of the products of the adsorption of MoOCl4 on the metals, nitrides and oxides that meet in selective deposition, changing the surface", "Core levels of the products of the adsorption of MoOCl4 on Ru(0001), changing how the surface is ended"], "slab": "The slab was cut from the bulk crystal, with 4 atomic layers. The lowest 2 are held at the bulk's places. Here its cell has 64 Ru, Mo, O and 4 Cl in all, on 1.01 nm², which makes 0.99 of the added species per nm².", "definition": "A binding energy is the energy that takes one electron out of that atom's core shell, with the other electrons relaxed and the nuclei held, as in the main line of an X-ray photoelectron spectrum (XPS). It counts from the Fermi level. For a shift from a gas, the clean face's work function is added. A shift is this line less the other, so that a positive one is a higher binding energy. Its initial-state part is the change in the depth of the shell's Kohn–Sham level without a hole, and its final-state part is the rest, which is negative where the hole is better screened. Satellites, multiplets and vibrations are left out.", "method": "Plane-wave PAW DFT in VASP 6.6.1, in r²SCAN, RPBE and PBEsol, all on that one structure, with a cutoff of 450 eV, real-space projectors, Gaussian smearing of 0.15 eV, a shifted 3×3 mesh, and the Coulomb kernel cut off across the vacuum. The PAW files are Ru, Mo_sv, O and Cl_GW. Each energy is the difference of two self-consistent total energies, with and without the hole (ΔSCF). The hole is spherical and has no spin, and the rest of the core is frozen. The runs have no spin. The electron goes to the Fermi level. Our own classical correction, for a charge and its mirror image with the calculated dipole, takes out the repulsion of the hole's periodic images. Charges are Bader's, from critic2, and count the hole's own. They're only a rough guide to a shift, since a hole makes its atom's basin swell, and the border between two atoms of one element moves easily. So a species' gain of Bader electrons overstates what the hole draws from the slab, most of all where its atom is bonded to the surface. A bond here is a distance within about 0.4 Å of the sum of two covalent radii.", "scale": "The calculation gives only differences, so each functional is made to match one measured line of each element, which no shift depends on: Mo 3d5/2 at 227.9 eV from the Fermi level in molybdenum (as given by the X-Ray Data Booklet); Cl 2p3/2 at 207.39 eV in HCl gas (as given by Beach, 1985); O 1s at 539.9 eV in H2O gas (as given by Ozaki et al., 2016); Ru 3d5/2 at 280 eV from the Fermi level in ruthenium (as given by the X-Ray Data Booklet).", "known_errors": "Our lab check was on faces of metals, clean and with atoms or small molecules. r²SCAN missed 19 measured shifts of the substrate's own top atoms by 0.07 eV on average, or 20% of their mean size (RPBE by 0.06 eV and PBEsol by 0.06 eV), and by 0.1 at most, and had the right sign in 15 of the 15 of 0.2 eV or more. It missed 34 binding energies by 0.20 eV on average, or 0.05% (RPBE by 0.26 eV and PBEsol by 0.27 eV), and by 0.7 at most. In a change of those from one species or surface to another it missed by 0.29 eV, or 23% of the changes' mean size. That met our own marks. It had no case like this one, with such a species on this sort of substrate, so these values' errors may be larger. A transition metal's own line in a compound is less sure: r²SCAN missed 6 measured shifts of Ti, Cr, Fe and Co between gases by 0.45 eV on average, or 18% (HSE06 by 0.30 eV). The scale of Mo is set in a metallic crystal, and carries over to other materials less well. On such scales r²SCAN's binding energies of gases were off from measurements by -0.1 to +0.1 eV for Sn, -1.2 to -0.3 eV for Ti, -1.1 to -0.3 eV for Cr, +0.3 to +0.4 eV for Fe and +0.2 to +0.9 eV for Co (at most 0.3%), and no other element was tested. A distance between such a line and another element's has that error too, and shifts between like compounds should be surer. On the molecules by which we chose the PAW files, r²SCAN's shifts differed on average from those of all-electron PySCF, whose whole core relaxes, by 0.17 eV for Mo (3%; 4 molecules; 0.04 eV in the final-state part alone), 0.09 eV for Cl (3%; 7 molecules; 0.03 eV in the final-state part alone), 0.03 eV for O (2%; 8 molecules; 0.05 eV in the final-state part alone) and 0.34 eV for Ru (5%; 3 molecules; 0.07 eV in the final-state part alone). In tests on Al, Cu or Ru, a line moved by 0.02 eV on average and 0.07 at most with the holes twice as far apart, at the same coverage (6 holes, in PBEsol); by 0.01 eV on average and 0.02 at most with a finer k-mesh (6 holes, in PBEsol); by 0.04 eV on average and 0.14 at most with a cutoff of 600 eV and exact projectors (6 holes, in r²SCAN). At the top of a tall species the holes' distance moved one by 0.11 eV. No thicker slab of a metal was tested. No shift of a surface species from a free molecule was checked against measurements, and such a one also has the error of the face's vacuum level. The lines are for this coverage, and include the field of the species in the other cells. In three PBEsol tests outside metals, a quarter of the coverage moved a line by 0.14 to 0.37 eV, or 14 to 27% of the species' change to the vacuum level. A line also depends on its structure: bonds 0.02 Å shorter moved one molecule's Hf 4f by 0.22 eV.", "substrate": {"about": "Its own lines are of a hole in a supercell of 96 atoms of the bulk crystal, at the slab's calculated lattice. The scales' crystals have lattices of their own, so even a pure metal's line can differ a little from the one that sets its scale.", "binding_energy_eV": {"Ru 3d5/2": {"r²SCAN": 279.99, "RPBE": 280.0, "PBEsol": 279.99}}, "clean_face's_work_function_eV": {"r²SCAN": 5.05, "RPBE": 4.87, "PBEsol": 5.17}, "work_function_with_the_species_in_r²SCAN_eV": 5.16}, "lines": [{"line": "Mo 3d5/2", "atom": "Mo1", "which_is": "Mo in ClMoO, bonded to O and Cl, and to 2 Ru of the surface", "atoms_like_it_with_itself": 1, "bond_lengths_ang": {"O": [1.78], "Cl": [2.28], "surface Ru": [2.3, 2.5]}, "height_over_the_clean_face's_outermost_heavy_atom_ang": 1.9, "binding_energy_eV": {"r²SCAN": 228.63, "RPBE": 228.52, "PBEsol": 228.51}, "shifts": [{"from": "free MoOCl4's Mo bonded to O and 4 Cl", "eV": {"r²SCAN": -6.4, "RPBE": -6.17, "PBEsol": -5.85}, "initial-state_part_in_r²SCAN_eV": -3.1, "final-state_part_in_r²SCAN_eV": -3.3}], "in_r²SCAN": {"bader_charge_without_and_with_the_hole_e": [1.39, 0.97], "species'_gain_of_bader_electrons_with_the_hole": 1.26, "correction_for_the_hole's_images_already_included_eV": 0.0}}, {"line": "Cl 2p3/2", "atom": "Cl2", "which_is": "Cl, bonded to 3 Ru of the surface", "atoms_like_it_with_itself": 3, "bond_lengths_ang": {"surface Ru": [2.47, 2.47, 2.48]}, "height_over_the_clean_face's_outermost_heavy_atom_ang": 1.9, "binding_energy_eV": {"r²SCAN": 198.83, "RPBE": 198.91, "PBEsol": 198.98}, "shifts": [{"from": "free MoOCl4's Cl bonded to Mo", "eV": {"r²SCAN": -1.91, "RPBE": -1.9, "PBEsol": -1.66}, "initial-state_part_in_r²SCAN_eV": 0.59, "final-state_part_in_r²SCAN_eV": -2.5}], "in_r²SCAN": {"bader_charge_without_and_with_the_hole_e": [-0.45, -0.01], "species'_gain_of_bader_electrons_with_the_hole": 0.65, "range_of_the_like_atoms'_initial-state_shifts_from_this_one_eV": [-0.01, 0.21], "correction_for_the_hole's_images_already_included_eV": -0.01}}, {"line": "O 1s", "atom": "O3", "which_is": "O in ClMoO, bonded to Mo, and to Ru of the surface", "atoms_like_it_with_itself": 1, "bond_lengths_ang": {"Mo": [1.78], "surface Ru": [2.07]}, "height_over_the_clean_face's_outermost_heavy_atom_ang": 2.1, "binding_energy_eV": {"r²SCAN": 529.77, "RPBE": 529.84, "PBEsol": 530.03}, "shifts": [{"from": "free MoOCl4's O bonded to Mo", "eV": {"r²SCAN": -4.3, "RPBE": -4.22, "PBEsol": -3.91}, "initial-state_part_in_r²SCAN_eV": -1.61, "final-state_part_in_r²SCAN_eV": -2.69}], "in_r²SCAN": {"bader_charge_without_and_with_the_hole_e": [-0.9, -0.66], "species'_gain_of_bader_electrons_with_the_hole": 0.9, "correction_for_the_hole's_images_already_included_eV": 0.0}}, {"line": "Cl 2p3/2", "atom": "Cl4", "which_is": "Cl in ClMoO, bonded to Mo", "atoms_like_it_with_itself": 1, "bond_lengths_ang": {"Mo": [2.28]}, "height_over_the_clean_face's_outermost_heavy_atom_ang": 3.5, "binding_energy_eV": {"r²SCAN": 198.28, "RPBE": 198.32, "PBEsol": 198.33}, "shifts": [{"from": "free MoOCl4's Cl bonded to Mo", "eV": {"r²SCAN": -2.46, "RPBE": -2.5, "PBEsol": -2.3}, "initial-state_part_in_r²SCAN_eV": -0.56, "final-state_part_in_r²SCAN_eV": -1.9}], "in_r²SCAN": {"bader_charge_without_and_with_the_hole_e": [-0.56, 0.02], "species'_gain_of_bader_electrons_with_the_hole": 0.81, "correction_for_the_hole's_images_already_included_eV": -0.07}}, {"line": "Ru 3d5/2", "atom": "Ru5", "which_is": "surface Ru bonded to 9 Ru, and to Cl and Mo of the species", "atoms_like_it_with_itself": 1, "bond_lengths_ang": {"Ru": "2.62 to 2.87", "species Cl": [2.47], "species Mo": [2.5]}, "height_over_the_clean_face's_outermost_heavy_atom_ang": 0.1, "binding_energy_eV": {"r²SCAN": 279.91, "RPBE": 279.91, "PBEsol": 279.92}, "shifts": [{"from": "the substrate's own line", "eV": {"r²SCAN": -0.09, "RPBE": -0.08, "PBEsol": -0.07}, "initial-state_part_in_r²SCAN_eV": -0.1, "final-state_part_in_r²SCAN_eV": 0.01}], "in_r²SCAN": {"bader_charge_without_and_with_the_hole_e": [-0.02, -0.3], "correction_for_the_hole's_images_already_included_eV": 0.0}}, {"line": "Ru 3d5/2", "atom": "Ru6", "which_is": "surface Ru bonded to 9 Ru, and to Cl of the species", "atoms_like_it_with_itself": 8, "bond_lengths_ang": {"Ru": "2.55 to 2.76", "species Cl": [2.47]}, "height_over_the_clean_face's_outermost_heavy_atom_ang": 0.0, "binding_energy_eV": {"r²SCAN": 279.68, "RPBE": 279.7, "PBEsol": 279.73}, "shifts": [{"from": "the substrate's own line", "eV": {"r²SCAN": -0.32, "RPBE": -0.29, "PBEsol": -0.27}, "initial-state_part_in_r²SCAN_eV": -0.26, "final-state_part_in_r²SCAN_eV": -0.06}], "in_r²SCAN": {"bader_charge_without_and_with_the_hole_e": [0.11, -0.18], "range_of_the_like_atoms'_initial-state_shifts_from_this_one_eV": [-0.02, 0.09], "correction_for_the_hole's_images_already_included_eV": 0.0}}, {"line": "Ru 3d5/2", "atom": "Ru7", "which_is": "surface Ru bonded to 9 Ru, and to Mo of the species", "atoms_like_it_with_itself": 1, "bond_lengths_ang": {"Ru": "2.61 to 2.85", "species Mo": [2.3]}, "height_over_the_clean_face's_outermost_heavy_atom_ang": 0.0, "binding_energy_eV": {"r²SCAN": 279.9, "RPBE": 279.89, "PBEsol": 279.88}, "shifts": [{"from": "the substrate's own line", "eV": {"r²SCAN": -0.09, "RPBE": -0.1, "PBEsol": -0.11}, "initial-state_part_in_r²SCAN_eV": -0.24, "final-state_part_in_r²SCAN_eV": 0.15}], "in_r²SCAN": {"bader_charge_without_and_with_the_hole_e": [-0.16, -0.45], "correction_for_the_hole's_images_already_included_eV": 0.0}}, {"line": "Ru 3d5/2", "atom": "Ru8", "which_is": "surface Ru bonded to 9 Ru, and to O of the species", "atoms_like_it_with_itself": 1, "bond_lengths_ang": {"Ru": "2.56 to 2.87", "species O": [2.07]}, "height_over_the_clean_face's_outermost_heavy_atom_ang": 0.0, "binding_energy_eV": {"r²SCAN": 279.93, "RPBE": 279.94, "PBEsol": 279.95}, "shifts": [{"from": "the substrate's own line", "eV": {"r²SCAN": -0.06, "RPBE": -0.06, "PBEsol": -0.04}, "initial-state_part_in_r²SCAN_eV": -0.01, "final-state_part_in_r²SCAN_eV": -0.05}], "in_r²SCAN": {"bader_charge_without_and_with_the_hole_e": [0.19, -0.12], "correction_for_the_hole's_images_already_included_eV": 0.0}}], "agreement_of_the_functionals": {"shifts_whose_sign_they_agree_on": 5, "shifts_whose_sign_they_disagree_on": 0, "other_shifts_within_0.1_eV_of_zero_in_one_or_more": 3, "their_mean_span": "0.19 eV, or 10% of the shifts' mean size"}, "clean_face's_top_atoms'_binding_energies_in_r²SCAN_eV": ["Ru bonded to 9 Ru, 0.0 Å deep: 279.65", "Ru bonded to 12 Ru, 2.0 Å deep: 280.16"], "structure": {"about": "In Å, with z along the outward normal. The atoms with lines are numbered, and the rest of the species and the slab's nearest atoms follow.", "cell_ang": [[10.788, 0.0, 0.0], [-5.394, 9.343, 0.0], [0.0, 0.0, 20.0]], "atoms": ["Mo1 0.00 0.00 0.00", "Cl2 -2.92 3.47 -0.03", "O3 0.01 1.78 0.13", "Cl4 0.19 -1.61 1.60", "Ru5 -1.64 -0.48 -1.82", "Ru6 -2.94 1.94 -1.96", "Ru7 1.20 -0.44 -1.91", "Ru8 -0.19 1.98 -1.92", "Cl 3.86 -2.02 -0.02", "Cl -3.10 -1.26 0.02", "Ru -4.25 -0.42 -1.97", "Ru 5.15 -2.77 -1.96", "Ru -4.27 4.24 -1.95", "Ru -2.92 -2.78 -1.94", "Ru -1.58 4.23 -1.97", "Ru 2.48 -2.73 -1.95", "Ru 3.82 -0.43 -1.94", "Ru -4.27 2.69 -4.00", "Ru 1.13 2.69 -4.00", "Ru -1.56 2.68 -4.00", "Ru -2.92 0.35 -4.01", "Ru 1.11 -1.99 -4.01", "Ru 2.49 0.36 -4.04", "Ru -1.55 -1.98 -3.98", "Ru -0.22 0.35 -3.98", "Ru 1.15 4.25 -1.97", "Ru 2.51 1.94 -1.97", "Ru -5.64 1.92 -1.96", "Ru -0.21 -2.79 -1.94"]}, "run_times": ["the ground state of a slab in VASP, in PBEsol and then RPBE and then r²SCAN (70 atoms): 1,472 s on 16 vCPUs (Intel Xeon).", "a core hole of a slab in VASP, in PBEsol and then RPBE and then r²SCAN, 8 runs (70 atoms): 1,154 to 3,851 s each on 16 vCPUs (AMD EPYC, Intel Xeon)."]}